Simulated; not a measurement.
{"formula": "Rb5AuI4", "space_group": "I4/mmm", "property": "band gap", "method": {"name": "HSE06, without phonons or spin–orbit coupling, but for the values that name the coupling", "program": "dft", "known_error": "In our tests on 150 semiconductors to which it gave 1 to 4 eV, HSE06 missed the measured gap by 0.3 eV on average, and was up to about 1 eV too narrow in ionic ones."}, "notes": ["The change that spin–orbit coupling makes to the gap is from HSE06 made self-consistent with it.", "Coordinates of k are in the reciprocal axes of the conventional cell."], "values": {"band_gap_eV": 3.52, "gap_type": "direct", "valence_top_at": "zone-boundary point k = (0.5, 0, 0.5)", "conduction_bottom_at": "zone-boundary point k = (0.5, 0, 0.5)", "least_direct_gap_eV": 3.52, "band_gap_with_spin_orbit_eV": 3.47, "least_direct_gap_with_spin_orbit_eV": 3.47}, "structure": {"cell": {"a": 5.116, "c": 36.087}, "sites": [["Rb", "2a", 0, 0, 0], ["Rb", "4e", 0, 0, 0.2001], ["Rb", "4e", 0, 0, 0.4034], ["Au", "2b", 0, 0, 0.5], ["I", "4e", 0, 0, 0.0993], ["I", "4e", 0, 0, 0.3014]], "relaxed_in": "r²SCAN+rVV10", "starting_structure": "a calculated one from the Alexandria database"}, "ground_state": {"method": "r²SCAN+rVV10", "program": "dft", "energy_above_hull_meV_per_atom": 29, "band_gap_eV": 3.28, "band_gap_with_spin_orbit_eV": 3.19, "magnetic_order": "none"}, "run_times": {"this_property": ["HSE06 single point with band energies, 2 runs (10 atoms, 25 k-points): 23 s (bands at 1 k-point) and 25 s (bands at 4 k-points) on 16 vCPUs (Intel Xeon).", "HSE06+SOC single point with band energies (10 atoms, 25 k-points, bands at 1 k-point): 72 s on 32 vCPUs (Intel Xeon).", "Together these used 51 vCPU-minutes."]}}